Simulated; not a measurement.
{"film": "amorphous In–Si–Zn oxide (In:Si:Zn = 3:1:2)", "defect": "an oxygen vacancy", "series": "Oxygen vacancies in amorphous In–Si–Zn oxide (In:Si:Zn = 3:1:2), from site to site", "method": "Plane-wave PAW DFT in our DFT code, at the one k-point (¼, ¼, ¼) and at the film's own fixed lattice. r²SCAN found the structures, with the middle of a smooth cutoff at 330 eV in the searches and then at 540 eV. HSE06, DD-PBE0 and HISS are single points at those structures, at 510 eV. DD-PBE0 has 1/ε∞ = 0.282 of exact exchange, by the film's calculated ε∞, and HISS is a double range-separated hybrid. An even number of electrons was relaxed without spin, and then tested for a lower magnetic state in r²SCAN, but in the hybrids only at saddles with a narrow gap. \"HSE06, relaxed\" is no single point, but has each structure converged again in HSE06. At each charge DFT relaxed starting structures about the site, and for a full shell that stayed there a learned potential proposed more. The lowest form at the site was taken, which needn't be the lowest in the cell. Where hops were searched, it then settled, step by step, into any lower minimum that it reaches with its electrons kept, either over less than 0.2 eV or, if that minimum is no hop away, by a way no higher than its lowest hop. Values are for the settled form unless they say otherwise. A vacancy lies at that O site of the perfect film which is left over when all O are matched to those by the least movement, so it can move while trapped electrons stay on some of the same metals. An ionised one often settles at another site, and its main level then includes that move. Annealing, which wasn't done, would let an ionised one find lower sites and the glass close up further about it, and so raise its levels. Where no other start held two electrons, some moved metals or an O by 1 to 3 Å to make room for them, and how fast such a form arises is unknown. A formation energy has the Fermi level at the conduction edge, counts O from ½O₂ and H from ½H₂ at rest, and has Kumagai and Oba's correction for a charge's images. A level (q/q′) is the Fermi level at which those charges tie. Levels are counted from the same method's conduction edge in the perfect cell, with its atoms at rest, so a negative one is in the gap and a positive one in the band. That edge is at Γ, from a 2×2×2 mesh. Electrons that spread over more than a quarter of the atoms are the band's, and give no value. Atoms' shares and charges, lengths and harmonic wavenumbers are r²SCAN's. A free energy adds the ideal gas and three modes for each atom that comes or goes, and no other change in the film's vibrations or edges. To see whether the glass itself had relaxed, each full shell's form was undone, with any missing O put back in the best of up to 25 holes. A form one hop away wasn't, and may include such a gain. It's the end of one of the lowest few hops, and others may end lower. A metal counts as bonded to O and to H within 2.65 and 2.45 Å for In, 2.15 and 1.95 Å for Si and 2.5 and 2.25 Å for Zn. A bond to O is broken or made if it passes that by 0.15 Å on both sides. Coordinates are in Å from the O, the vacant site, the H or the middle of two H.", "film's_making": "The film is modelled by 6 cubic and periodic cells of 145 atoms, with no surface and no hydrogen of their own. They're fully oxidised (In at +3, Si at +4, Zn at +2), so no cation dopes them, and they have no carriers. A learned potential cooled each from a melt, at 30 K/ps from 1,900 to 700 K, at no pressure. Its cations began mixed at random, and cells so small can't show whether they would separate. r²SCAN relaxed the cells to zero pressure, though a cube keeps a shear stress, mostly of 1 to 2 GPa, and aged them: it put a vacancy (neutral, and +2) or a proton at each O, or a hydride beside each metal atom, relaxed, undid that and relaxed again, and kept forms that were over 0.04 eV lower with no O–O or metal–metal bond. A wider search can still find lower ones. A sputtered or ALD film isn't made so, and its structure may differ.", "known_errors": "A random sample of defects was repeated, across some tens of amorphous oxides of In or Sn with various other cations. At the same structures, 34 r²SCAN levels differed in VASP by 0.03 eV, and 70 formation energies by 0.05 (root mean squares; 2 and 4% of the gap). From each method's conduction edge, 136 levels lay on average 0.53 eV higher in r²SCAN than in the RPA with G₀W₀'s edge, and 0.38 higher in HSE06 (20 and 14% of G₀W₀'s gap). DD-PBE0's and HISS's differed from the RPA's by 2 and 4% of it (root mean squares), though their gaps are 19 and 23% wider. None of those was a one-electron level, or that of a hydroxyl's own search. The following tests are of the same methods in amorphous In–Ga–Zn oxides, and not in this film. At 34 sites r²SCAN's search was repeated with twice the effort and another seed. Of their 60 forms, 49 kept their energy within 0.05 eV. Seven came out lower, by up to 0.4 eV (about 30% of r²SCAN's gap), and four higher, by up to 0.75. Forms in five compositions were relaxed again in cells eight times as large, in r²SCAN at the lower cutoff and with no new search. Some bare vacancies then gave their electrons to the band, and fell by 0.4 to 1.5 eV (30% of r²SCAN's gap or more), so the small cell can hold forms that a film wouldn't. They were all three neutral ones whose filled level lay within 0.3 eV of the conduction edge, three of 13 from there to 0.7, and seven of nine at +1 within 0.6, but none of 13 deeper forms. With electrons kept at the defect, 39 levels moved by 0.05 eV (root mean square; 4% of that gap), and 81 formation energies by 0.06, but 20 others, in which more than five atoms move over 0.5 Å, by 0.18 (15%). Where the ionised vacancy barely stays at its site, how far it settles depends on the search. ", "lab_check": "Nothing that this method gives for defects in this film has been checked against measurements. Against six measured amorphous oxides with Sn or Mg, HSE06's gaps were on average 31% too narrow, and HISS's and DD-PBE0's 12 and 15% off (root mean squares). What follows is of the same method in oxides of In, Ga and Zn alone. We found no measured thermodynamic level or formation energy of this defect in an amorphous film, so those and their trends with composition are unchecked. In crystalline ZnO, each method makes the vacancy deep, with no stable +1 charge, as is observed. Its filled level's depth there was 32% (1.0 eV) less than its absorption peak's energy in HSE06, which misses our bar of 0.8 eV, and 9 to 11% less in DD-PBE0 and HISS. With no bar set, 53 neutral vacancies' filled levels in amorphous InGaZnO₄ were compared with the mean optical depths of states in two sorts of transistor, which were put down to vacancies only by comparison with DFT. On average HSE06's were 17 and 31% too shallow, DD-PBE0's 36 and 13% too deep, and HISS's within 15%. HSE06's gap of amorphous InGaZnO₄ is 21% under measured ones, and DD-PBE0's and HISS's are 8 to 9% over.", "cell": {"atoms": "In30 Si10 Zn20 O85", "side_Å": 12.19, "film's_density_g/cm³": 5.81}, "site": "cell 4, site 63 (In3Zn), an O that was chosen at random, apart from its cell's others", "that_O_in_the_perfect_film": {"its_metals_(and_how_many_O_each_has)": "Zn at 2.00 Å (5 O), In at 2.16 Å (6 O), In at 2.21 Å (6 O), In at 2.35 Å (6 O)", "Bader_charge_e": -1.29, "electron's_potential_energy_over_the_mean_at_O_eV": 0.37, "atoms_within_3.5_Å_xyz": "O 0.00 0.00 0.00; Zn 1.65 0.06 -1.13; In 0.13 1.21 1.78; In -0.17 -1.83 1.23; In -1.43 1.48 -1.13; O -1.45 -0.34 2.24; O -0.71 2.71 0.43; O 0.43 1.49 -2.46; O 1.12 -0.79 2.66; O -1.92 -0.26 -2.39; O -0.74 -2.95 -0.50; O 1.14 -1.17 -2.63; Zn -2.18 -1.88 -1.17; O 3.10 -0.47 0.10; O 2.17 1.92 1.84; O 2.54 2.12 -1.05"}, "cell's_gap_eV": {"r²SCAN": 1.38, "HSE06": 2.46, "DD-PBE0": 3.46, "HISS": 3.33, "HSE06, relaxed": 2.53}, "calculated_static_permittivity_in_the_correction": 13.3, "charges": [{"charge": "+2", "starting_structures": "26, of which 2 went to another place or bonding", "film's_change": {"furthest_move": "O by 1.40 Å", "move_over_0.5_Å": "7 O", "bonds_broken": "2 In–O and 3 Zn–O", "bonds_made": "2 Zn–O"}, "atoms_within_3.5_Å_xyz": "O -0.29 -1.64 -0.50; O -0.34 2.29 0.27; In 0.22 1.30 1.99; Zn 1.87 -0.04 -1.53; In 0.00 -1.93 1.50; In -1.54 1.53 -1.21; O -1.39 -0.29 2.06; O 0.55 1.34 -2.29; O 1.15 -0.57 2.62; Zn -2.13 -1.73 -1.03; O 2.96 -0.41 -0.03; O -1.93 -0.18 -2.44; O 1.18 -1.31 -2.84", "formation_energy_eV": {"r²SCAN": 2.57, "HSE06": 2.49, "DD-PBE0": 3.35, "HISS": 3.24, "HSE06, relaxed": 2.56}, "of_which_the_images'_correction_in_r²SCAN_eV": 0.38, "a_lower_form_one_hop_away": {"hop": "the vacancy moves", "barrier_in_r²SCAN_eV": 0.92, "formation_energy_eV": {"r²SCAN": 2.42, "HSE06": 2.5, "DD-PBE0": 3.38, "HISS": 3.4, "HSE06, relaxed": 2.55}}}, {"charge": "+1", "starting_structures": "1, of which 1 gave electrons to the conduction band", "no_form": "r²SCAN found none here, and the hybrids weren't tried."}, {"charge": "0", "starting_structures": "63, of which 54 gave electrons to the conduction band, 1 trapped their charge elsewhere in the film and 8 went to another place or bonding", "no_form": "r²SCAN found none here, and the hybrids weren't tried."}], "level_(+2/0)_from_the_conduction_edge_eV": "None was found: in r²SCAN no starting structure held further electrons at the defect while that stayed at its site, so there it's a shallow donor.", "note_on_the_runs": "A run of rough relaxations has up to four, with the time of all and the steps of the longest.", "run_times": ["rough r²SCAN relaxations of a search, in our DFT code, 33 runs (144 to 145 atoms): 134 to 2,002 s each on 4 vCPUs (AMD EPYC, Intel Xeon).", "relaxations with a learned potential, and not DFT (144 atoms): 6 s on one shared H100.", "r²SCAN relaxation and single point, in our DFT code, 2 runs (144 to 145 atoms): 124 to 175 s each on 8 vCPUs (AMD EPYC).", "single points in HSE06, DD-PBE0, HISS, with the search for lower states, in our DFT code, 2 runs (144 to 145 atoms): 36 to 40 s each on one H100.", "HSE06 relaxation and single point, in our DFT code, 2 runs (144 to 145 atoms): 22 to 23 s each on one H100.", "the molecule O₂ in each method, in our DFT code (2 atoms): 42 s on one H200.", "r²SCAN force constants by finite differences, in our DFT code (145 atoms): 136 s on 8 vCPUs (AMD EPYC).", "single points in r²SCAN, HSE06, DD-PBE0, HISS, with the search for lower states, in our DFT code (145 atoms): 92 s on one H100.", "single points in HSE06, with the search for lower states, in our DFT code (145 atoms): 34 s on one H100."]}